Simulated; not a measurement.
{"formula": "BaCuP", "space_group": "P6_3/mmc", "property": "band gap", "method": {"name": "HSE06, without phonons or spin–orbit coupling, but for the values that name the coupling", "program": "dft", "known_error": "In our tests on 80 compounds of Cu or Ag, HSE06 missed the measured gap by 0.35 eV on average, and was usually too narrow."}, "notes": ["The change that spin–orbit coupling makes to the gap is from HSE06 made self-consistent with it.", "The remaining notes are on the crystal's structure and ground state.", "A crystal with this formula and space group has been made, but this one began from another, predicted structure, and needn't have the same arrangement of atoms."], "caution": "The crystal's structure or ground state is in some doubt; see the notes after the results.", "structure": {"cell": {"a": 4.182, "c": 18.443}, "sites": [["Ba", "2a", 0, 0, 0], ["Ba", "2b", 0, 0, 0.25], ["Cu", "4f", "1/3", "2/3", 0.1248], ["P", "4f", "1/3", "2/3", 0.6249]], "relaxed_in": "r²SCAN", "starting_structure": "a calculated one from the Open Quantum Materials Database"}, "values": {"band_gap_eV": 0.3, "gap_type": "indirect", "valence_top_at": "Γ", "conduction_bottom_at": "M", "least_direct_gap_eV": 0.69, "least_direct_gap_at": "Γ", "band_gap_with_spin_orbit_eV": 0.29, "least_direct_gap_with_spin_orbit_eV": 0.68}, "ground_state": {"method": "r²SCAN", "program": "dft", "energy_above_hull_meV_per_atom": 0, "band_gap_eV": 0.0, "magnetic_order": "none"}, "notes_on_the_results": {"notes": ["The remaining notes are on the crystal's structure and ground state.", "The ground state's bands, in r²SCAN, touch or overlap only slightly, and that functional can close a real gap."]}, "run_times": {"this_property": ["HSE06 single point with band energies, 6 runs (12 atoms): from 14 s (25 k-points, bands at 3 k-points) to 51 s (98 k-points, bands at 3 k-points) on 16 vCPUs, summing to 3.1 min.", "r²SCAN+SOC single point with band energies (12 atoms, 128 k-points, with a search for the band edges over many further k-points): 6 s on 16 vCPUs (AMD EPYC).", "HSE06+SOC single point with band energies, 2 runs (12 atoms, 50 k-points): 1.7 min (bands at 1 k-point) and 2.0 min (bands at 3 k-points) on 32 vCPUs (AMD EPYC).", "Together these used 2.8 vCPU-hours."]}}